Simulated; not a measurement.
{"formula": "Ag8AuZn2", "space_group": "C2/m", "property": "Bader charges", "method": {"name": "r²SCAN, with Bader's analysis of the density", "program": "our DFT code", "known_error": "In our tests on over 100 crystals, our DFT code's and VASP's mean charges of an element differed by 0.01 e in the median, and by about 0.3 e at most, in perchlorates, where our DFT code's match a calculation with all the electrons."}, "notes": ["Sites are numbered by element in the order of the structure's list, and are given only where an element's atoms differ by 0.05 e or more.", "A Bader charge is not an oxidation state: in a salt it's usually smaller, and in an alloy it also counts how the atoms share the space.", "Our own script averages the atoms' charges, and gives any maximum of the density on a bond between two like atoms of a non-metal or metalloid to those atoms.", "Electrons between the atoms, as in an electride, count as an atom's unless the density has a maximum there.", "The values leave out spin–orbit coupling."], "values": {"mean_charges_e": {"Ag": -0.04, "Au": -0.52, "Zn": 0.4}, "charges_of_unlike_sites_e": {"Ag1": -0.02, "Ag2": -0.05, "Ag3": -0.08, "Ag4": 0.01}, "mean_basin_volumes_Å3": {"Ag": 17.1, "Au": 20.3, "Zn": 13.4}}, "structure": {"cell": {"a": 14.647, "b": 4.031, "c": 6.474, "beta": 105.76}, "sites": [["Ag", "4i", 0.0906, 0, 0.4492], ["Ag", "4i", 0.1832, 0, 0.9099], ["Ag", "4i", 0.2716, 0, 0.3655], ["Ag", "4i", 0.4539, 0, 0.269], ["Au", "2a", 0, 0, 0], ["Zn", "4i", 0.3642, 0, 0.8208]], "relaxed_in": "r²SCAN", "starting_structure": "a calculated one from the Alexandria database"}, "ground_state": {"method": "r²SCAN", "program": "our DFT code", "energy_above_hull_meV_per_atom": 21, "magnetic_order": "none"}, "run_times": {"this_property": ["Our DFT code, r²SCAN single point with Bader charges (11 atoms, 540 k-points): 25 s on 16 vCPUs (AMD EPYC)."]}}